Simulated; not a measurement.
{"material": "a (001) superlattice of rutile TiO₂ and SiO₂, with 3 and 3 planes of cations in turn, stress-free", "wanted": "its permittivity, soft modes and gap, as a capacitor's dielectric", "series": ["a (001) superlattice of rutile TiO₂ and another oxide, with 3 and 3 planes of cations in turn, stress-free: that oxide changes", "a (001) superlattice of rutile TiO₂ and SiO₂, stress-free: the number of planes of each changes", "a (hkl) superlattice of rutile TiO₂ and SiO₂, with 3 and 3 planes of cations in turn, stress-free: the layers' plane changes"], "method": "Plane-wave PAW DFT in VASP 6.6.1 (a patched build, r10), at 0 K and without spin, in a neutral periodic cell, Ti₆Si₆O₂₄. It has a cutoff of 600 eV, mostly the GW potentials, a correction for Pulay stress, and 8 k-points, moved a quarter of a step off Γ. The learned potential PET-MAD searched for distortions from 34 shaken starts, and PBEsol relaxed its lowest minimum. Each functional relaxed the atoms and the lattice itself, and went on downhill wherever a vibration at Γ was unstable, alone or with a strain, whose stiffness was taken from the learned potential. So only distortions with this cell's period were tried. Force constants are by central differences: along all 105 directions in PBEsol, and along the soft and polar ones (13 in r²SCAN+rVV10 and 13 in the LDA) in the others, with PBEsol's between the rest. Optical permittivities and Born charges are by perturbation theory, which VASP doesn't have for meta-GGAs. So each permittivity that is labelled r²SCAN+rVV10 has that functional's structure and forces, but PBEsol's optical part and Born charges on that structure. For fields of 1 MV/cm, the atoms are relaxed at fixed strain under the field's forces on their zero-field Born charges, with the symmetry that the field leaves. Gaps are on a finer mesh through Γ. A hybrid's is for the r²SCAN+rVV10 structure, as PBEsol's gap there plus the hybrid's change from it on a coarse mesh. The dielectric-dependent hybrid is PBE0 with its share of exact exchange set to 1 over PBEsol's mean optical permittivity there.", "definitions": "Permittivities are relative and at fixed strain, for one domain with classical ions at 0 K, and have no part from moving walls, hopping defects or carriers. a, b and c are the conventional axes of the ideal rutile structure, as this cell deforms them. Where it shears them, values along a, b and c are along the three perpendicular directions that lie nearest to them. A mean is a third of the trace. A numerical range is for every force constant being 0.1 eV/Å² stiffer or softer, and a permittivity is given as over a value where a direction that carries a dipole is too flat to resolve. The permittivity between two fields is the change in electric displacement over the change in field, each applied to the relaxed cell. An axis's soft mode is the lowest transverse vibration that gives at least a tenth of the ions' permittivity along it, or else the one that gives most. Where several give about a tenth, a slight change in the forces can change which that is. A negative frequency is an imaginary one. A polar distortion is one that allows a polarisation which the ions on their ideal sites wouldn't, and may be only a dopant's off-centring. Shifts are from the nearest ideal sites, less the anions' mean shift. Their polarisation has no part from the electrons, and includes that of the atoms that move around a dopant or vacancy, which isn't ferroelectricity. Space groups hold within 0.012 Å, and coordinations are Hoppe's effective ones. A cell's framework is the bonds of the cations on Ti's sites, up to 1.3 times each one's mean length. The cell counts as its phase while it keeps most of the ideal framework's bonds, gains few others, and keeps roughly its shape, so it may be tilted, distorted, or rebuilt around a dopant.", "known_errors": ["Against measurements, where the first method is judged by marks that were set beforehand. In these checks alone, a cell with any polar distortion counts as having a 1/ε of 0, since none of the measured crystals is ferroelectric.", "1/ε of rutile, anatase, SnO₂ and GeO₂ at room temperature, in r²SCAN+rVV10, PBEsol and the LDA: 7 values are off by a mean 27%, 31% and 21%, or with signs −23%, −31% and −19% (mark 20%). That misses.", "1/ε of rutile, titanates and BaZrO₃ under 50 K, in r²SCAN+rVV10, PBEsol and the LDA: 6 values are off by a mean 32%, 49% and 31%, or with signs −27%, −49% and −2.7% (mark 20%). That misses.", "1/ε between undoped oxides or their axes, in r²SCAN+rVV10, PBEsol and the LDA: 20 changes are off by 23%, 24% and 26% of their mean size (mark 50%); the sign is right in 20, 20 and 20 of 20 (mark 80%). That passes. Scored again afterwards, with each polar cell's own permittivity: 20 changes are off by 24%, 26% and 26% of their mean size; the sign is right in 20, 19 and 20 of 20.", "SrTiO₃'s permittivity between ±1 MV/cm at room temperature, from a fit that is probably extrapolated, and which of two directions in rutile a field lowers more, in r²SCAN+rVV10, PBEsol and the LDA: 1 value is off by 39%, 54% and 17%, or with signs 39%, 54% and 17% (mark 30%); the sign is right in 1, 1 and 1 of 1 (mark 100%). That misses.", "Undoped oxides' soft modes at room temperature, in r²SCAN+rVV10, PBEsol and the LDA: 11 values are off by a mean 17%, 27% and 15%, or with signs −14%, −27% and −9% (mark 15%). That misses.", "Undoped oxides' lattice constants at room temperature, in r²SCAN+rVV10, PBEsol and the LDA: 12 values are off by a mean 0.2%, 0.3% and 1.2%, or with signs −0.2%, −0.3% and −1.2% (mark 0.5%). That passes.", "Undoped oxides' optical permittivity, which for the first method is PBEsol's on its structure, in r²SCAN+rVV10, PBEsol and the LDA: 7 values are off by a mean 15%, 16% and 15%, or with signs 15%, 16% and 15% (mark 10%). That misses.", "Undoped oxides' gaps, mostly optical ones, in HSE06, the dielectric-dependent hybrid, r²SCAN+rVV10, PBEsol and the LDA: 18 values are off by a mean 8%, 6%, 29%, 42% and 40%, or with signs −2.6%, 3.0%, −29%, −42% and −40% (mark 10%); 11 changes are off by 38%, 20%, 38%, 48% and 43% of their mean size (mark 50%); the sign is right in 10, 11, 10, 9 and 10 of 11 (mark 80%). That passes.", "No superlattice has a check against measurements.", "Undoped rutile TiO₂ is much too soft here. Its permittivity in r²SCAN+rVV10 is about 270 along a and 440 along c, against a measured 90 and 167 at room temperature, and 115 and 251 at 4 K (Samara and Peercy). So it probably turns polar too readily with strain or dopants. In PBEsol even the stress-free crystal distorts, by its vibration at (½, ½, ¼), which the real one doesn't.", "A ferroelectric cell's permittivity is that of one frozen domain. So a dopant or strain that makes it more polar can lower it here, and yet raise it at room temperature, by bringing the Curie point nearer. No such permittivity has a check against measurements.", "A finer k-mesh moved a soft mode's force constant by up to 0.1 eV/Å² in rutile, anatase and SrTiO₃, which is about 3% of a permittivity of 100, and 30% of one of 1,000. Equivalent axes can differ by as much. Four cases were repeated whole on finer meshes, which moved their gaps by under 1%.", "In the first 63 repeats in Quantum ESPRESSO, with other potentials, PBEsol's 1/ε differed by a median 3%. Soft crystals differed more: KTaO₃'s permittivity was about 330 here and 2,500 there, and BaO's 109 and 75.", "The learned potential slightly favours polar forms. Of the first 135 cells that were searched again from another seed, two ended lower, by 1 and 4 meV per formula unit. "], "doubts": ["Some of these results are doubtful; see the notes after them."], "static_permittivity_normal_to_the_layers": {"r²SCAN+rVV10": 21.9, "PBEsol": 22.6, "LDA": 21.9}, "static_permittivity_along_a_b_c": {"r²SCAN+rVV10": [40.5, 40.5, 21.9], "PBEsol": [41.4, 41.4, 22.6], "LDA": [36.0, 36.0, 21.9]}, "mean_static_permittivity": {"r²SCAN+rVV10": 34.3, "PBEsol": 35.1, "LDA": 31.3}, "principal_static_permittivities": {"r²SCAN+rVV10": [21.9, 28.0, 53.0], "PBEsol": [22.6, 26.3, 56.5], "LDA": [21.9, 24.5, 47.5]}, "optical_permittivity_along_a_b_c": {"PBEsol on the r²SCAN+rVV10 structure": [5.41, 5.41, 5.9], "PBEsol": [5.37, 5.37, 5.89], "LDA": [5.39, 5.39, 5.87]}, "normal to the layers": {"static_permittivity's_numerical_range": {"r²SCAN+rVV10": [21.8, 22.0], "PBEsol": [22.5, 22.7], "LDA": [21.8, 22.0]}, "permittivity_between_fields_of_±1_MV_per_cm": {"r²SCAN+rVV10": 21.8, "PBEsol": 22.6, "LDA": 21.8}, "polarisation_gained_in_each_field_uC_per_cm2": {"r²SCAN+rVV10": [1.85, 1.85], "PBEsol": [1.91, 1.91], "LDA": [1.84, 1.84]}, "energy_stored_in_each_field_J_per_cm3": {"r²SCAN+rVV10": [0.92, 0.92], "PBEsol": [0.96, 0.96], "LDA": [0.92, 0.92]}}, "soft_mode_along_a_b_c_per_cm": {"r²SCAN+rVV10": [147, 147, 337], "PBEsol": [138, 138, 321], "LDA": [136, 136, 331]}, "its_share_of_the_ions'_permittivity": {"r²SCAN+rVV10": [0.21, 0.21, 0.21], "PBEsol": [0.28, 0.28, 0.19], "LDA": [0.18, 0.18, 0.2]}, "the_cell's_lowest_and_highest_optical_vibration_per_cm": {"PBEsol": [80, 919]}, "gap_eV": {"r²SCAN+rVV10": 2.05, "PBEsol": 1.69, "LDA": 1.64, "HSE06": 3.34, "dielectric-dependent hybrid": 3.39}, "dielectric-dependent_hybrid's_share_of_exact_exchange": 0.179, "space_group": {"r²SCAN+rVV10": "Amm2, with a polar distortion", "PBEsol": "Amm2, with a polar distortion", "LDA": "Amm2, with a polar distortion"}, "a_b_c_A": {"r²SCAN+rVV10": [4.364, 4.364, 2.846], "PBEsol": [4.377, 4.377, 2.847], "LDA": [4.337, 4.337, 2.832]}, "angles_deg": {"r²SCAN+rVV10": [90.0, 90.0, 89.5], "PBEsol": [90.0, 90.0, 89.5], "LDA": [90.0, 90.0, 89.6]}, "volume_per_formula_unit_A3": {"r²SCAN+rVV10": 27.09, "PBEsol": 27.27, "LDA": 26.64}, "mean_polar_shift_of_Ti_along_a_b_c_A": {"r²SCAN+rVV10": [0.108, 0.108, 0.0], "PBEsol": [0.115, 0.115, 0.0], "LDA": [0.113, 0.113, 0.0]}, "polarisation_of_the_ions'_shifts_by_formal_charges_uC_per_cm2": {"r²SCAN+rVV10": 16.8, "PBEsol": 18.0, "LDA": 18.5}, "what_explains_them_in_r²SCAN+rVV10": {"by_element": {"Ti": {"mean_bond_A": 1.925, "shortest_bond_A": 1.855, "coordination": 5.7, "largest_shift_A": 0.24, "mean_PBEsol_born_charge_along_a_b_c_e": [5.61, 5.61, 5.48]}, "Si": {"mean_bond_A": 1.795, "shortest_bond_A": 1.762, "coordination": 5.8, "largest_shift_A": 0.1, "mean_PBEsol_born_charge_along_a_b_c_e": [4.05, 4.05, 5.34]}, "O": {"largest_shift_A": 0.21, "mean_PBEsol_born_charge_along_a_b_c_e": [-2.41, -2.41, -2.71]}}, "framework's_bonds": {"ideal": 72, "lost": 0, "new": 0}, "valence_edge": {"over_the_mean_potential_at_the_oxygen_cores_eV": 123.29, "elements'_shares": {"O": 0.99}}, "conduction_edge": {"over_the_mean_potential_at_the_oxygen_cores_eV": 125.34, "elements'_shares": {"Ti": 0.89, "O": 0.1}}}, "changes": {"from": "rutile TiO₂, stress-free", "1000 over the mean static permittivity": {"r²SCAN+rVV10": 26.0, "PBEsol": 26.4, "LDA": 27.9, "methods_agree_on_the_sign": "yes"}, "the gap, in eV": {"r²SCAN+rVV10": -0.16, "PBEsol": -0.18, "LDA": -0.2, "HSE06": -0.06, "dielectric-dependent hybrid": 0.39, "methods_agree_on_the_sign": "no"}}, "r²SCAN+rVV10_structure": {"cell_A": [[4.364, 0.018, 0.0], [0.018, 4.364, 0.0], [0.0, 0.0, 17.075]], "fractional_positions": {"Ti": "0.0137 0.0137 0.9946; 0.5348 0.5348 0.0833; 0.0137 0.0137 0.1721; 0.0137 0.0137 0.4946; 0.5348 0.5348 0.5833; 0.0137 0.0137 0.6721", "Si": "0.4960 0.4960 0.2560; 0.9917 0.9917 0.3333; 0.4960 0.4960 0.4107; 0.4960 0.4960 0.7560; 0.9917 0.9917 0.8333; 0.4960 0.4960 0.9107", "O": "0.3127 0.3127 0.9896; 0.6858 0.6858 0.9881; 0.1847 0.7920 0.0833; 0.7920 0.1847 0.0833; 0.3127 0.3127 0.1771; 0.6858 0.6858 0.1786; 0.1949 0.7982 0.2585; 0.7982 0.1949 0.2585; 0.3056 0.3056 0.3333; 0.6885 0.6885 0.3333; 0.1949 0.7982 0.4082; 0.7982 0.1949 0.4082; 0.3127 0.3127 0.4896; 0.6858 0.6858 0.4881; 0.1847 0.7920 0.5833; 0.7920 0.1847 0.5833; 0.3127 0.3127 0.6771; 0.6858 0.6858 0.6786; 0.1949 0.7982 0.7585; 0.7982 0.1949 0.7585; 0.3056 0.3056 0.8333; 0.6885 0.6885 0.8333; 0.1949 0.7982 0.9082; 0.7982 0.1949 0.9082"}}, "notes_on_the_results": {"doubts": ["In r²SCAN+rVV10, PBEsol and the LDA the cell is polar, so its permittivity may be a frozen ferroelectric's, and far from that at room temperature."]}, "run_times": ["a search with the learned potential PET-MAD (36 atoms): 81 s on 16 vCPUs (AMD EPYC).", "PBEsol relaxation in VASP, 2 runs (36 atoms): 204 to 209 s each on 32 vCPUs (AMD EPYC).", "PBEsol forces on displaced atoms in VASP, 2 runs (36 atoms): 797 to 917 s each on 32 vCPUs (AMD EPYC, Intel Xeon).", "r²SCAN+rVV10 relaxation in VASP (36 atoms): 621 s on 32 vCPUs (Intel Xeon).", "PBEsol permittivity and Born charges by perturbation theory in VASP, 2 runs (36 atoms): 592 to 673 s each on 32 vCPUs (AMD EPYC, Intel Xeon).", "r²SCAN+rVV10 forces on displaced atoms in VASP, 2 runs (36 atoms): 616 to 674 s each on 32 vCPUs (AMD EPYC).", "r²SCAN+rVV10 relaxation under constant forces in VASP (36 atoms): 381 s on 32 vCPUs (Intel Xeon).", "r²SCAN+rVV10 levels on a fine mesh in VASP (36 atoms): 369 s on 32 vCPUs (Intel Xeon).", "PBEsol relaxation under constant forces in VASP (36 atoms): 91 s on 32 vCPUs (Intel Xeon).", "PBEsol levels on a fine mesh in VASP, 2 runs (36 atoms): 213 to 268 s each on 32 vCPUs (AMD EPYC, Intel Xeon).", "LDA relaxation in VASP (36 atoms): 183 s on 32 vCPUs (AMD EPYC).", "LDA forces on displaced atoms in VASP (36 atoms): 539 s on 32 vCPUs (AMD EPYC).", "LDA permittivity and Born charges by perturbation theory in VASP (36 atoms): 720 s on 32 vCPUs (Intel Xeon).", "LDA relaxation under constant forces in VASP (36 atoms): 121 s on 32 vCPUs (AMD EPYC).", "LDA levels on a fine mesh in VASP (36 atoms): 299 s on 32 vCPUs (AMD EPYC).", "HSE06 single point in VASP (36 atoms): 1,212 s on 32 vCPUs (AMD EPYC).", "dielectric-dependent hybrid single point in VASP (36 atoms): 880 s on 32 vCPUs (AMD EPYC)."]}